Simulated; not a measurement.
{"series": "Ions by the loss of Cp from FeCpX, in the gas", "what_changes": "the ligand X", "about": "These values are gathered from the members' own records, and the series may have further members that aren't given here. A pair of members is compared in the methods that have both. The methods disagree on it if two put it in opposite orders, each by more than any stated margin, and it's otherwise too close to tell if one is within that margin. Signs are counted likewise. A percentage is null where the mean size is within the margin. Agreement between methods doesn't show that they're right.", "quantities": [{"quantity": "the threshold at 0 K of dissociative attachment, with the electron on what is lost, in eV", "methods_and_checks": ["A threshold is the least energy that an electron has to bring for the parts at rest, with no barrier or resonance calculated, and a negative one means that the step gives out energy. Single points in PySCF, in a triple-zeta basis with diffuse functions (quadruple zeta for CCSD(T)), on ωB97X-D3(BJ) structures, with a shared spin–orbit shift and, unless the value is vertical, zero-point energy. A member may never have been made. Each ion has the lowest form that any start reached. Other isomers weren't searched for, and may lie lower. Thresholds of attachment aren't checked against measurements."], "members": [{"member": "e⁻ + FeCp2 → FeCp + Cp⁻ (X = Cp)", "note": "ωB97M-V is 0.68 eV from CCSD(T) for this value, so the main value is unsure. CCSD(T) is unsure, since its triples move it by 1.34 eV for this value. Its own record has more doubts.", "ωB97M-V": 2.47, "PBE0-D3(BJ)": 2.13, "r²SCAN-D4": 2.88, "B2GP-PLYP-D3(BJ)": 2.91, "CCSD(T)": 3.15}, {"member": "e⁻ + FeCpH → FeH + Cp⁻ (X = H)", "note": "ωB97M-V is 0.49 eV from CCSD(T) for this value, so the main value is unsure. In the reference determinant of CCSD(T), FeH is a mixture of spins (⟨S²⟩ is 4.38, against 3.75 for a pure quartet), which makes CCSD(T) and B2GP-PLYP-D3(BJ) less sure.", "ωB97M-V": 1.77, "PBE0-D3(BJ)": 1.95, "r²SCAN-D4": 1.99, "B2GP-PLYP-D3(BJ)": 2.14, "CCSD(T)": 2.26}, {"member": "e⁻ + FeCpCl → FeCl + Cp⁻ (X = Cl)", "note": "The methods disagree on the spin of FeCl: the quartet is lower in ωB97M-V, by up to 0.14 eV. The relaxed FeCl is taken as the sextet in every method.", "ωB97M-V": 2.13, "PBE0-D3(BJ)": 1.99, "r²SCAN-D4": 2.11, "B2GP-PLYP-D3(BJ)": 1.94, "CCSD(T)": 2.21}, {"member": "e⁻ + FeCp(NH2) → Fe(NH2) + Cp⁻ (X = NH2, amido)", "note": "The methods disagree on the spin of Fe(NH2): the quartet is lower in ωB97M-V, by up to 0.13 eV. The relaxed Fe(NH2) is taken as the sextet in every method.", "ωB97M-V": 2.05, "PBE0-D3(BJ)": 1.9, "r²SCAN-D4": 1.97, "B2GP-PLYP-D3(BJ)": 1.87, "CCSD(T)": 2.11}, {"member": "e⁻ + FeCp(OH) → Fe(OH) + Cp⁻ (X = OH, hydroxo)", "note": "The methods disagree on the spin of Fe(OH): the quartet is lower in ωB97M-V, by up to 0.06 eV. The relaxed Fe(OH) is taken as the sextet in every method.", "ωB97M-V": 1.95, "PBE0-D3(BJ)": 1.81, "r²SCAN-D4": 1.91, "B2GP-PLYP-D3(BJ)": 1.77, "CCSD(T)": 2.01}], "agreement": {"margin": 0.05, "all methods": {"on_each_member's_sign": {"agree": 5, "disagree": 0}, "on_each_pair's_order": {"agree": 7, "disagree": 3}}, "PBE0-D3(BJ) against ωB97M-V": {"on_each_member's_sign": {"agree": 5, "disagree": 0}, "on_each_pair's_order": {"agree": 7, "disagree": 1, "too_close_to_tell": 2}, "mean_difference": -0.118, "mean_absolute_difference_as_percent_of_the_mean_size": 9.2, "mean_absolute_difference_in_changes_between_members_as_percent_of_their_mean_size": 66.5}, "r²SCAN-D4 against ωB97M-V": {"on_each_member's_sign": {"agree": 5, "disagree": 0}, "on_each_pair's_order": {"agree": 8, "disagree": 1, "too_close_to_tell": 1}, "mean_difference": 0.098, "mean_absolute_difference_as_percent_of_the_mean_size": 7.4, "mean_absolute_difference_in_changes_between_members_as_percent_of_their_mean_size": 78.5}, "B2GP-PLYP-D3(BJ) against ωB97M-V": {"on_each_member's_sign": {"agree": 5, "disagree": 0}, "on_each_pair's_order": {"agree": 7, "disagree": 3}, "mean_difference": 0.052, "mean_absolute_difference_as_percent_of_the_mean_size": 13.1, "mean_absolute_difference_in_changes_between_members_as_percent_of_their_mean_size": 114.6}, "CCSD(T) against ωB97M-V": {"on_each_member's_sign": {"agree": 5, "disagree": 0}, "on_each_pair's_order": {"agree": 7, "disagree": 2, "too_close_to_tell": 1}, "mean_difference": 0.274, "mean_absolute_difference_as_percent_of_the_mean_size": 13.2, "mean_absolute_difference_in_changes_between_members_as_percent_of_their_mean_size": 105.7}}}, {"quantity": "the threshold at 0 K of dissociative ionisation, in eV", "methods_and_checks": ["A threshold is the least energy that an electron has to bring for the parts at rest, with no barrier or resonance calculated, and a negative one means that the step gives out energy. Single points in PySCF, in a triple-zeta basis with diffuse functions (quadruple zeta for CCSD(T)), on ωB97X-D3(BJ) structures, with a shared spin–orbit shift and, unless the value is vertical, zero-point energy. A member may never have been made. Each ion has the lowest form that any start reached. Other isomers weren't searched for, and may lie lower. The check that follows covers only the members that are marked as within it. On 16 measured thresholds of dissociative ionisation (of halomethanes, three hydrides and three carbonyls), ωB97M-V is off by a mean of 0.25 eV (2.1%), which passes the limit of 3% that was set beforehand, as do its trends."], "members": [{"member": "e⁻ + FeCp2 → FeCp⁺ + Cp + 2 e⁻ (X = Cp)", "note": "ωB97M-V is 0.94 eV from CCSD(T) for this value, so the main value is unsure. CCSD(T) is unsure, since its triples move it by 1.44 eV for this value.", "ωB97M-V": 10.75, "PBE0-D3(BJ)": 10.48, "r²SCAN-D4": 11.24, "B2GP-PLYP-D3(BJ)": 11.42, "CCSD(T)": 11.69}, {"member": "e⁻ + FeCpH → FeH⁺ + Cp + 2 e⁻ (X = H)", "ωB97M-V": 11.17, "PBE0-D3(BJ)": 11.15, "r²SCAN-D4": 11.36, "B2GP-PLYP-D3(BJ)": 11.18, "CCSD(T)": 11.47}, {"member": "e⁻ + FeCpCl → FeCl⁺ + Cp + 2 e⁻ (X = Cl)", "ωB97M-V": 11.73, "PBE0-D3(BJ)": 11.69, "r²SCAN-D4": 11.77, "B2GP-PLYP-D3(BJ)": 11.76, "CCSD(T)": 12.03}, {"member": "e⁻ + FeCp(NH2) → Fe(NH2)⁺ + Cp + 2 e⁻ (X = NH2, amido)", "ωB97M-V": 10.78, "PBE0-D3(BJ)": 10.72, "r²SCAN-D4": 10.75, "B2GP-PLYP-D3(BJ)": 10.85, "CCSD(T)": 11.11}, {"member": "e⁻ + FeCp(OH) → Fe(OH)⁺ + Cp + 2 e⁻ (X = OH, hydroxo)", "ωB97M-V": 11.17, "PBE0-D3(BJ)": 11.15, "r²SCAN-D4": 11.24, "B2GP-PLYP-D3(BJ)": 11.2, "CCSD(T)": 11.47}], "agreement": {"margin": 0.05, "all methods": {"on_each_member's_sign": {"agree": 5, "disagree": 0}, "on_each_pair's_order": {"agree": 6, "disagree": 3, "too_close_to_tell": 1}}, "PBE0-D3(BJ) against ωB97M-V": {"on_each_member's_sign": {"agree": 5, "disagree": 0}, "on_each_pair's_order": {"agree": 8, "disagree": 0, "too_close_to_tell": 2}, "mean_difference": -0.082, "mean_absolute_difference_as_percent_of_the_mean_size": 0.7, "mean_absolute_difference_in_changes_between_members_as_percent_of_their_mean_size": 23.0}, "r²SCAN-D4 against ωB97M-V": {"on_each_member's_sign": {"agree": 5, "disagree": 0}, "on_each_pair's_order": {"agree": 7, "disagree": 0, "too_close_to_tell": 3}, "mean_difference": 0.152, "mean_absolute_difference_as_percent_of_the_mean_size": 1.5, "mean_absolute_difference_in_changes_between_members_as_percent_of_their_mean_size": 50.6}, "B2GP-PLYP-D3(BJ) against ωB97M-V": {"on_each_member's_sign": {"agree": 5, "disagree": 0}, "on_each_pair's_order": {"agree": 6, "disagree": 2, "too_close_to_tell": 2}, "mean_difference": 0.162, "mean_absolute_difference_as_percent_of_the_mean_size": 1.5, "mean_absolute_difference_in_changes_between_members_as_percent_of_their_mean_size": 57.9}, "CCSD(T) against ωB97M-V": {"on_each_member's_sign": {"agree": 5, "disagree": 0}, "on_each_pair's_order": {"agree": 6, "disagree": 2, "too_close_to_tell": 2}, "mean_difference": 0.434, "mean_absolute_difference_as_percent_of_the_mean_size": 3.9, "mean_absolute_difference_in_changes_between_members_as_percent_of_their_mean_size": 55.7}}}, {"quantity": "the threshold at 0 K of dissociative attachment, with the electron on what remains, in eV", "methods_and_checks": ["A threshold is the least energy that an electron has to bring for the parts at rest, with no barrier or resonance calculated, and a negative one means that the step gives out energy. Single points in PySCF, in a triple-zeta basis with diffuse functions (quadruple zeta for CCSD(T)), on ωB97X-D3(BJ) structures, with a shared spin–orbit shift and, unless the value is vertical, zero-point energy. A member may never have been made. Each ion has the lowest form that any start reached. Other isomers weren't searched for, and may lie lower. Thresholds of attachment aren't checked against measurements."], "members": [{"member": "e⁻ + FeCp2 → FeCp⁻ + Cp (X = Cp)", "note": "ωB97M-V is 0.80 eV from CCSD(T) for this value, so the main value is unsure. CCSD(T) is unsure, since its triples move it by 1.32 eV for this value.", "ωB97M-V": 3.39, "PBE0-D3(BJ)": 3.22, "r²SCAN-D4": 3.75, "B2GP-PLYP-D3(BJ)": 4.1, "CCSD(T)": 4.19}, {"member": "e⁻ + FeCpH → FeH⁻ + Cp (X = H)", "ωB97M-V": 2.86, "PBE0-D3(BJ)": 2.86, "r²SCAN-D4": 2.76, "B2GP-PLYP-D3(BJ)": 3.13, "CCSD(T)": 3.14}, {"member": "e⁻ + FeCpCl → FeCl⁻ + Cp (X = Cl)", "ωB97M-V": 2.16, "PBE0-D3(BJ)": 2.2, "r²SCAN-D4": 2.13, "B2GP-PLYP-D3(BJ)": 2.28, "CCSD(T)": 2.39}, {"member": "e⁻ + FeCp(NH2) → Fe(NH2)⁻ + Cp (X = NH2, amido)", "ωB97M-V": 2.68, "PBE0-D3(BJ)": 2.69, "r²SCAN-D4": 2.63, "B2GP-PLYP-D3(BJ)": 2.77, "CCSD(T)": 2.85}, {"member": "e⁻ + FeCp(OH) → Fe(OH)⁻ + Cp (X = OH, hydroxo)", "ωB97M-V": 2.43, "PBE0-D3(BJ)": 2.45, "r²SCAN-D4": 2.41, "B2GP-PLYP-D3(BJ)": 2.51, "CCSD(T)": 2.61}], "agreement": {"margin": 0.05, "all methods": {"on_each_member's_sign": {"agree": 5, "disagree": 0}, "on_each_pair's_order": {"agree": 10, "disagree": 0}}, "PBE0-D3(BJ) against ωB97M-V": {"on_each_member's_sign": {"agree": 5, "disagree": 0}, "on_each_pair's_order": {"agree": 10, "disagree": 0}, "mean_difference": -0.02, "mean_absolute_difference_as_percent_of_the_mean_size": 1.8, "mean_absolute_difference_in_changes_between_members_as_percent_of_their_mean_size": 15.2}, "r²SCAN-D4 against ωB97M-V": {"on_each_member's_sign": {"agree": 5, "disagree": 0}, "on_each_pair's_order": {"agree": 10, "disagree": 0}, "mean_difference": 0.032, "mean_absolute_difference_as_percent_of_the_mean_size": 4.1, "mean_absolute_difference_in_changes_between_members_as_percent_of_their_mean_size": 32.9}, "B2GP-PLYP-D3(BJ) against ωB97M-V": {"on_each_member's_sign": {"agree": 5, "disagree": 0}, "on_each_pair's_order": {"agree": 10, "disagree": 0}, "mean_difference": 0.254, "mean_absolute_difference_as_percent_of_the_mean_size": 9.4, "mean_absolute_difference_in_changes_between_members_as_percent_of_their_mean_size": 49.8}, "CCSD(T) against ωB97M-V": {"on_each_member's_sign": {"agree": 5, "disagree": 0}, "on_each_pair's_order": {"agree": 10, "disagree": 0}, "mean_difference": 0.332, "mean_absolute_difference_as_percent_of_the_mean_size": 12.3, "mean_absolute_difference_in_changes_between_members_as_percent_of_their_mean_size": 47.1}}}]}